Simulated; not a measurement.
{"formula": "Rb2Ag4S3", "space_group": "C2/m", "property": "electric field gradients and quadrupole couplings", "method": {"name": "r²SCAN", "program": "dft", "known_error": "In our tests on 74 crystals, 83 quadrupole couplings of various elements lay typically 10% from the measured ones, and within 25% four times in five, though small ones can be far off."}, "notes": ["The gradients are for atoms at rest. Vzz is the tensor's principal value of largest size. A coupling is the size of eQVzz/h, for the isotope's tabulated quadrupole moment Q (Stone, IAEA, INDC(NDS)-0833, 2021). A site's number counts its element's sites in the structure's order.", "The remaining notes are on the crystal's structure and ground state.", "r²SCAN puts Cu's and Ag's filled d levels too high, so such a compound's gap is typically 0.6 to 1.1 eV too narrow, and can close."], "caution": "Some of these results are doubtful; see the notes after them.", "structure": {"cell": {"a": 18.093, "b": 4.3, "c": 11.851, "beta": 108.39}, "sites": [["Rb", "4i", 0.1688, 0, 0.3407], ["Rb", "4i", 0.3113, 0, 0.1581], ["Ag", "4i", 0.0841, 0, 0.5833], ["Ag", "4i", 0.0873, 0, 0.0079], ["Ag", "4i", 0.4813, 0, 0.8688], ["Ag", "4i", 0.4882, 0, 0.6258], ["S", "4i", 0.0324, 0, 0.7742], ["S", "4i", 0.347, 0, 0.8929], ["S", "4i", 0.3614, 0, 0.4596]], "relaxed_in": "r²SCAN", "starting_structure": "a calculated one from the Materials Project"}, "values": {"sites": {"Rb1": {"Vzz_1e21_V_per_m2": -1.52, "asymmetry": 0.65, "Vzz_axis": "at 49° to its shortest bond (to S)", "isotope": "87Rb", "quadrupole_coupling_size_MHz": 4.92, "highest_NQR_line_MHz": 2.63}, "Rb2": {"Vzz_1e21_V_per_m2": 2.47, "asymmetry": 0.28, "Vzz_axis": "along b", "isotope": "87Rb", "quadrupole_coupling_size_MHz": 7.98, "highest_NQR_line_MHz": 4.04}, "Ag1": {"Vzz_1e21_V_per_m2": 14.7, "asymmetry": 0.74}, "Ag2": {"Vzz_1e21_V_per_m2": 13.9, "asymmetry": 0.4}, "Ag3": {"Vzz_1e21_V_per_m2": 8.7, "asymmetry": 0.71}, "Ag4": {"Vzz_1e21_V_per_m2": -7.84, "asymmetry": 0.83}, "S1": {"Vzz_1e21_V_per_m2": -9.35, "asymmetry": 0.47, "isotope": "33S", "quadrupole_coupling_size_MHz": 15.7, "highest_NQR_line_MHz": 8.14}, "S2": {"Vzz_1e21_V_per_m2": -6.74, "asymmetry": 0.83, "isotope": "33S", "quadrupole_coupling_size_MHz": 11.3, "highest_NQR_line_MHz": 6.26}, "S3": {"Vzz_1e21_V_per_m2": -5.13, "asymmetry": 0.59, "isotope": "33S", "quadrupole_coupling_size_MHz": 8.61, "highest_NQR_line_MHz": 4.55}}}, "ground_state": {"method": "r²SCAN", "program": "dft", "energy_above_hull_meV_per_atom": 1, "magnetic_order": "none"}, "notes_on_the_results": {"notes": ["Where the asymmetry is near 1, Vzz's sign and axis say little."]}, "run_times": {"this_property": ["r²SCAN single point with electric field gradients (18 atoms, 120 k-points): 12 s on 16 vCPUs (AMD EPYC)."]}}